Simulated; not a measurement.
{"material": "Pnma YScO₃(001) on P6₃/mmc Co(10-11), which rearranged", "what": "A dielectric film's permittivity, and the inverse capacitance of its ideal interface, calculated in r²SCAN+rVV10", "check_against_measurements": "The interface capacitance from this method failed its check against measurements, so it is only an ideal, abrupt interface's and shouldn't be taken for a real device's. On six measured capacitors it did worse than guessing, being about 60 m²/F too low for two of amorphous Al₂O₃, for which sapphire stood in, and from 7 too low to 9 too high for the others. The permittivities were far better than guessing, but also missed the bars that were set beforehand: the static one through a few crystals with soft modes, and the electronic one narrowly.", "cell": {"method": "Both lattices are from r²SCAN+rVV10 in VASP, and the electrode is strained to fit the film. This is the pair's smallest fit, whose faces needn't be those that would grow. The learned potential PET-MAD, with D3's dispersion, relaxed 32 placings and chose the endings and how the two lie. The potential has no spin, so it held the electrode rigid, with stand-ins for any Fe or Co. r²SCAN+rVV10 in our DFT code then relaxed the stack to 0.01 eV/Å, within any symmetry that it nearly had, and with the electrode's last 3 Å held where that potential left it. In DFT the electrode started as a ferromagnet. It wasn't searched for unstable modes, and nothing tests whether the two would react.", "film": {"bulk_lattice_lengths_A": [5.715, 7.888, 5.417], "atoms": 90, "thickness_between_outer_atoms_A": 23.4, "plane_at_the_interface_before_relaxing": "3 O"}, "electrode": {"bulk_lattice_lengths_A": [2.466, 2.466, 4.003], "atoms": 48, "thickness_between_outer_atoms_A": 10.0, "plane_at_the_interface_before_relaxing": "8 Co", "strain_in_the_plane": "+4.1% and −3.3%"}, "shortest_distance_across": "1.93 Å, from the electrode's Co to the film's O"}, "warnings": ["Some of these results are doubtful; see the notes after them."], "definitions": "The permittivity is along the film's normal. For a film of thickness t, 1/C per area is t/(ε ε₀) plus this one interface's inverse capacitance, and a capacitor's other interface adds its own. t counts from where the film would begin if all its atoms had the density of its middle, and each Å by which that plane is moved into the film adds 11.29/ε m²/F. A negative value only means that the film acts thinner than t. The added oxide thickness is the same quantity in Å of SiO₂. The electrode's imperfect screening is included. A small part of that, the Fermi level's rise within its bands, was worked out from its levels outside the program. Here t counts from 1.19 Å above the electrode's highest atom. Our DFT code's own output counts t from the input's dielectric_boundary, midway between the two sides, and lacks that small part, so it prints another value.", "with_relaxed_ions": {"method": "r²SCAN+rVV10, on 5×4 k-points with 0.15 eV of Gaussian smearing. A charged sheet over the film draws in 3×10¹² electrons per cm², and the values come from a straight line through the potential's change in the film. The ions relax in its field, at 0 K, with the film free along its normal and in shear but clamped in its plane. Constant forces cancel those that the first relaxation left.", "program": "Our DFT code (PAW, 500 eV)", "known_error": "The permittivity was a median of 4% from measurements at room temperature, on 39 crystals, but four of the five measured above 30 came out 18 to 110% too high. The inverse capacitance failed its check, and in trials on about 40 stacks a thicker film, a tighter relaxation or an electrode's finer k-mesh moved it by up to 0.8 m²/F, but for one that then fell into another structure.", "warnings": ["Some of these results are doubtful; see the notes after them."], "moment_of_the_cell_bohr_magnetons": 90.7, "errors_from_the_lines_bend_and_any_leak_alone": {"permittivity": 2.0, "inverse_capacitance_m2_per_F": 0.5}, "static_permittivity": 24.1, "inverse_interface_capacitance_m2_per_F": -1.5, "added_oxide_thickness_A": -0.5, "notes_on_the_results": {"warnings": ["The gate stack's results may be inaccurate because the permittivity varies by 9.1% near the middle of the film. Use a thicker film of one material."]}}, "with_frozen_ions": {"method": "r²SCAN+rVV10, on 5×4 k-points with 0.15 eV of Gaussian smearing. A charged sheet over the film draws in 3×10¹² electrons per cm², and the values come from a straight line through the potential's change in the film. The ions are frozen.", "program": "Our DFT code (PAW, 500 eV)", "known_error": "The permittivity was 5% too high on average, against 36 measured crystals. This inverse capacitance wasn't compared with measurements. A k-mesh twice as fine moved it by up to 0.3 m²/F on ten electrodes. VASP repeated it within 0.5 on five of the six stacks that had a value in both codes.", "moment_of_the_cell_bohr_magnetons": 90.7, "errors_from_the_lines_bend_and_any_leak_alone": {"permittivity": 0.003, "inverse_capacitance_m2_per_F": 0.02}, "electronic_permittivity": 4.44, "inverse_interface_capacitance_m2_per_F": -0.4, "added_oxide_thickness_A": -0.1}, "bulk_crystal": {"method": "The dielectric response of the film's bulk crystal in r²SCAN+rVV10, along the film's normal, at 0 K and in a fixed cell", "program": "our DFT code", "known_error": "Against measurements, the electronic value was 5% too high on average (41 crystals). The static one was a median of 5% off (43), but up to 60% too high where a mode is soft, and over three times too high in rutile.", "warnings": ["Some of these results are doubtful; see the notes after them."], "pressure_at_this_lattice_GPa": -0.9, "static_permittivity": 23.9, "electronic_permittivity": 4.44, "notes_on_the_results": {"warnings": ["The static dielectric tensor may be off by 0.1% because a polar mode is soft. Rerun with .accuracy('high') and without any SCF tolerance, then compare the two tensors."]}}, "structure": {"about": "As relaxed above. The first 90 atoms are the film's.", "cell_in_the_plane_A": [[5.715, 0.0], [0.0, 7.888]], "symbols": "O O O Y Sc Sc Y O O O O O O Y Sc Sc Y O O O O O O Y Sc Sc Y O O O O O O Y Sc Sc Y O O O O O O Y Sc Sc Y O O O O O O Y Sc Sc Y O O O O O O Y Sc Sc Y O O O O O O Y Sc Sc Y O O O O O O Y Sc Sc Y O O O Co Co Co Co Co Co Co Co Co Co Co Co Co Co Co Co Co Co Co Co Co Co Co Co Co Co Co Co Co Co Co Co Co Co Co Co Co Co Co Co Co Co Co Co Co Co Co Co", "positions_A": "1.57 4.37 40.92; 1.57 0.80 40.92; -0.18 6.53 40.65; 2.57 2.58 40.20; -0.30 8.46 40.13; -0.30 4.59 40.13; 2.08 6.53 40.17; 4.84 2.58 39.88; 3.55 5.10 39.08; 3.55 7.96 39.08; 0.56 4.98 38.37; 0.56 8.07 38.37; 2.02 2.58 38.13; 4.84 6.53 37.60; 2.39 8.48 37.44; 2.39 4.57 37.44; -0.12 2.58 37.32; 2.68 6.53 36.74; 4.10 3.99 36.40; 4.10 1.18 36.40; 1.24 4.00 35.78; 1.24 1.16 35.78; -0.18 6.53 35.45; 2.73 2.58 34.84; -0.50 0.61 34.75; -0.50 4.56 34.75; 1.98 6.53 34.62; 4.90 2.58 34.04; 3.46 5.09 33.72; 3.46 7.97 33.72; 0.61 5.09 33.07; 0.61 7.97 33.08; 2.04 2.58 32.73; 4.85 6.53 32.15; 2.36 0.61 32.04; 2.36 4.55 32.04; -0.14 2.58 31.94; 2.68 6.53 31.35; 4.11 4.03 31.02; 4.11 1.14 31.02; 1.25 4.03 30.36; 1.25 1.14 30.37; -0.18 6.53 30.04; 2.72 2.58 29.45; -0.50 0.61 29.34; -0.50 4.56 29.34; 1.99 6.53 29.24; 4.89 2.58 28.65; 3.46 5.09 28.31; 3.46 7.97 28.32; 0.60 5.08 27.66; 0.61 7.97 27.67; 2.03 2.59 27.34; 4.85 6.53 26.75; 2.35 0.61 26.64; 2.35 4.56 26.64; -0.13 2.59 26.53; 2.68 6.53 25.94; 4.10 4.02 25.60; 4.11 1.15 25.62; 1.25 4.03 24.96; 1.24 1.16 24.98; -0.18 6.53 24.64; 2.73 2.58 24.06; -0.50 0.61 23.95; -0.50 4.56 23.94; 1.99 6.53 23.83; 4.89 2.58 23.25; 3.47 5.09 22.91; 3.44 8.00 22.95; 0.62 5.08 22.25; 0.62 7.95 22.29; 2.03 2.61 21.92; 4.86 6.53 21.32; 2.35 0.64 21.26; 2.38 4.55 21.24; -0.15 2.60 21.14; 2.68 6.55 20.60; 4.19 4.15 20.25; 4.14 1.10 20.30; 1.33 4.14 19.43; 1.14 1.20 19.62; -0.15 6.55 19.17; 2.57 2.50 18.50; 5.11 8.50 18.56; 5.18 4.56 18.52; 2.05 6.47 18.52; 4.74 2.60 17.98; 3.53 5.18 17.51; 3.20 8.21 17.88; 5.54 7.05 6.00; 1.74 0.75 6.31; 1.33 6.72 7.88; 3.25 0.42 8.19; 1.58 0.46 9.91; 3.16 2.34 10.05; 3.09 0.41 11.91; 0.26 8.29 11.99; 3.17 2.37 13.95; 1.74 8.30 13.89; 0.28 8.26 15.76; 1.66 2.38 15.72; 4.11 1.13 6.00; 0.31 2.72 6.31; 5.62 0.80 7.88; 1.82 2.39 8.19; 5.87 2.43 9.91; 1.73 4.31 10.05; 1.66 2.38 11.95; 4.55 2.37 11.95; 1.71 4.34 13.82; 0.19 2.37 13.89; 4.66 2.40 16.01; 0.35 4.35 15.70; 2.68 3.10 6.00; 4.60 4.69 6.31; 4.19 2.77 7.88; 0.39 4.36 8.19; 4.44 4.40 9.90; 0.32 6.29 10.05; 0.21 4.35 11.92; 3.14 4.34 11.94; 0.15 6.31 13.85; 4.51 4.35 13.93; 3.01 4.33 15.83; 4.54 6.27 15.96; 1.25 5.08 6.00; 3.17 6.66 6.31; 2.76 4.75 7.88; 4.68 6.33 8.19; 3.00 6.37 9.90; 4.61 0.37 10.05; 4.50 6.32 11.89; 1.70 6.32 11.98; 4.49 8.29 13.96; 3.15 6.33 13.92; 1.56 6.33 15.64; 3.05 8.30 15.96"}, "notes_on_the_results": {"warnings": ["The electrode's bonds have changed by 0.15 Å rms since it was joined, so it may no longer have the named structure."]}, "run_times": ["structure search with the learned potential PET-MAD and D3 (138 atoms): 252 s on 16 vCPUs (AMD EPYC).", "r²SCAN+rVV10 relaxation of the stack in our DFT code (138 atoms): 3,608 s on 32 vCPUs (AMD EPYC).", "r²SCAN+rVV10 gating of the stack with frozen ions in our DFT code (138 atoms): 1,738 s on 60 vCPUs (Intel Xeon).", "r²SCAN+rVV10 gating of the stack with relaxed ions in our DFT code (138 atoms): 7,200 s on 60 vCPUs (Intel Xeon).", "r²SCAN+rVV10 dielectric response of the bulk crystal in our DFT code (20 atoms): 73 s on 16 vCPUs (AMD EPYC)."]}